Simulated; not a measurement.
{"reaction": "TiCl3 → TiCl2 + Cl", "what": "Loss of Cl from titanium trichloride as a radical, in the gas", "about": "Each species is calculated as one uncharged molecule in vacuum, in its lowest form found, whatever its form in a real solid, liquid or vapour. Molecules are chosen to fill series, and some have never been made.", "series": ["Loss of Cl from MCl3 as a radical, in the gas", "Loss of X from TiX3 as a radical, in the gas", "Loss of Cl from TiClₙ as a radical, in the gas"], "method": {"program": "The DFT code, in Gaussian basis sets, with all electrons and scalar relativity (X2C).", "structures": "Shapes, conformers and spins were searched with the learned potential OrbMol-v2. The lowest few of each spin were then relaxed in PBE0-D3(BJ), which also gave the harmonic vibrations. That used x2c-TZVPPall on C and H, and the energies' basis on other atoms.", "energies": "Single points on those structures, each with a search for lower electronic states, in x2c-TZVPPall (quadruple zeta from K on) with added diffuse functions, and with no counterpoise correction. Open shells are unrestricted, and so is a singlet where that lowers it. Each species has the spin that is lowest in ωB97M-V, which is the main method. ωB97M(2) is a double hybrid. Its second-order term can fail badly for a partly filled d shell, above all in the first row.", "CCSD(T)": "On restricted Hartree–Fock orbitals, in x2c-TZVPPall, plus MP2's change on going to x2c-QZVPPall with added diffuse functions. Hf to Hg instead have cc-pwCVTZ-PP and cc-pwCVQZ-PP, with core potentials. The valence is correlated, with any shells just under it, and the rest is frozen. It isn't extrapolated to a complete basis.", "thermal_terms": "An ideal gas at 1 bar, of rigid rotors with PBE0-D3(BJ)'s unscaled harmonic vibrations. The entropy of modes under about 100 cm⁻¹ is damped by Grimme's formula. Only one conformer counts, so entropies and free energies of floppy molecules are rough. All the methods share these terms, and the spin–orbit shift.", "charges_and_bond_orders": "Intrinsic charges and spin populations come from the DFT code's own form of intrinsic atomic orbitals, and bond orders are Wiberg–Mayer indices in similar orbitals.", "spin_orbit_coupling": "Only degenerate radicals' first-order lowering is counted, from their PBE0 orbitals, or for a free atom from the DFT code's built-in PBE atom."}, "check_against_measurements": "On 30 measured transition metals' bond enthalpies (nearly all to F, Cl or methyl, and none of them to Zr or Hf), ωB97M-V is off by a mean of 18 kJ/mol (4.8%), and passes the marks that were set beforehand. Its changes between like molecules are 23% off, and 47 of the 49 clear ones have the right sign. The other methods' mean errors are PBE0-D3(BJ) 3.7%, r²SCAN-D4 6.2%, ωB97M(2) 5.3%, CCSD(T) 3.8% on 25. CCSD(T)'s leaves out 1 case with a free Cu atom or opposed spins, withheld by a rule made after this check showed that such values can be far off.", "check_of_the_search": "Of 139 random reactions that were searched again, with 2.5 times the effort and other random starts, 0 of 263 species and 2 of 32 saddles came out over 4 kJ/mol lower. The largest fall in a barrier was 41 kJ/mol (13%). The reaction enthalpies moved by a mean of 0.1 kJ/mol (0.04%). That leaves out 1 whose repeat hadn't ended.", "products_less_reactants": {"enthalpy_at_298_K_kJ_per_mol": {"ωB97M-V": 426.6, "PBE0-D3(BJ)": 433.9, "r²SCAN-D4": 455.6, "ωB97M(2)": 433.6, "CCSD(T)": 437.7}, "agreement": "The 5 values agree on its sign. They span 29 kJ/mol, or 7% of ωB97M-V's.", "its_parts_kJ_per_mol": {"ωB97M-V electronic energy": 433.4, "spin–orbit shift": -5.0, "PBE0-D3(BJ) zero-point energy": -4.9, "heating to 298 K": 3.2}, "PBE0-D3(BJ)_entropy_at_298_K_J_per_mol_K": 133, "ωB97M-V_Gibbs_energy_at_1_bar_kJ_per_mol": {"298 K": 387, "500 K": 359, "700 K": 332}, "D3(BJ)_dispersion's_part_of_PBE0's_value_kJ_per_mol": 6.6}, "the_broken_bond_in_PBE0-D3(BJ)": {"ligand": "Cl", "distances_Å": {"Ti–Cl": 2.19}, "bond_order": 0.99, "relaxed_force_constant_N_per_m": 248, "ligand's_intrinsic_charge_e": -0.4, "ligand's_Bader_charge_e": -0.6, "electronic_energy_to_part_the_unrelaxed_fragments_kJ_per_mol": 455, "their_relaxation_afterwards_kJ_per_mol": {"the rest": -15, "the ligand": 0}}, "ceilings_on_the_rate": {"method": "A rough ceiling, as no path was searched: the equilibrium constant, times the rate at which the two products would rejoin if every collision of hard spheres 5 Å across did so, and at most kT/h. A barrier to rejoining, a change of spin or the need to line up makes the real rate lower, perhaps by powers of ten. It's the forward rate alone, in the high-pressure limit, so a small molecule at a reactor's pressure can be far slower, and a surface far faster. The rates aren't checked against measurements, and an error of 10 kJ/mol changes one 8-fold at 300 °C. The methods share their entropies, whose error can be tenfold too, and isn't in the spread.", "200 °C": {"log10_of_the_rate_per_s": {"ωB97M-V": -30.2, "PBE0-D3(BJ)": -31.0, "r²SCAN-D4": -33.4, "ωB97M(2)": -31.0, "CCSD(T)": -31.4}, "spread_across_methods_in_powers_of_ten": 3.2, "in_ωB97M-V": {"set_by": "the products' parting", "ΔH_kJ_per_mol": 427, "log10_of_the_prefactor_of_exp(−ΔH/RT)_per_s": 16.9}}, "300 °C": {"log10_of_the_rate_per_s": {"ωB97M-V": -22.0, "PBE0-D3(BJ)": -22.7, "r²SCAN-D4": -24.6, "ωB97M(2)": -22.6, "CCSD(T)": -23.0}, "spread_across_methods_in_powers_of_ten": 2.6, "in_ωB97M-V": {"set_by": "the products' parting", "ΔH_kJ_per_mol": 427, "log10_of_the_prefactor_of_exp(−ΔH/RT)_per_s": 16.9}}, "400 °C": {"log10_of_the_rate_per_s": {"ωB97M-V": -16.2, "PBE0-D3(BJ)": -16.8, "r²SCAN-D4": -18.5, "ωB97M(2)": -16.8, "CCSD(T)": -17.1}, "spread_across_methods_in_powers_of_ten": 2.3, "in_ωB97M-V": {"set_by": "the products' parting", "ΔH_kJ_per_mol": 427, "log10_of_the_prefactor_of_exp(−ΔH/RT)_per_s": 16.9}}}, "species": [{"species": "TiCl3", "name": "titanium trichloride", "formula": "Cl3Ti", "spin": "doublet", "⟨S²⟩_in_ωB97M-V": 0.753, "starts_relaxed": {"by the learned potential": 16, "by DFT, until clearly higher": 5}, "in_PBE0-D3(BJ)": {"bonds_to_the_centre": [{"ligand": "Cl", "count": 3, "distances_Å": {"Ti–Cl": 2.19}, "bond_order": 0.99, "relaxed_force_constant_N_per_m": 248, "ligand's_intrinsic_charge_e": -0.4}], "angles_degrees": {"Cl–Ti–Cl": [120]}, "centre's_charge_e": {"intrinsic": 1.18, "Bader": 1.81}, "centre's_intrinsic_spin_population": 1.08, "dipole_moment_D": 0.0, "highest_filled_level_eV": -7.67, "orbital_gap_eV": 4.49, "zero_point_energy_kJ_per_mol": 9.9, "entropy_at_298_K_J_per_mol_K": 333, "strongest_harmonic_infrared_bands_[cm⁻¹,km/mol]": [[503, 340]], "atoms_Å": "Ti 0.000 0.000 0.000; Cl 0.498 -2.129 0.122; Cl -1.982 0.623 -0.694; Cl 1.484 1.506 0.572"}}, {"species": "TiCl2", "name": "titanium dichloride", "formula": "Cl2Ti", "spin": "triplet", "⟨S²⟩_in_ωB97M-V": 2.004, "spins_tried": ["singlet", "triplet"], "electronic_energies_of_other_low_spins_over_this_one_kJ_per_mol": {"broken-symmetry singlet (a mixture of spins, with ⟨S²⟩ = 1.00 in ωB97M-V)": {"ωB97M-V": 33.9, "PBE0-D3(BJ)": 40.0, "r²SCAN-D4": 43.8, "ωB97M(2)": 40.6}}, "starts_relaxed": {"by the learned potential": 18, "by DFT, until clearly higher": 6}, "in_PBE0-D3(BJ)": {"bonds_to_the_centre": [{"ligand": "Cl", "count": 2, "distances_Å": {"Ti–Cl": 2.234}, "bond_order": 0.83, "relaxed_force_constant_N_per_m": 207, "ligand's_intrinsic_charge_e": -0.51}], "angles_degrees": {"Cl–Ti–Cl": [172]}, "centre's_charge_e": {"intrinsic": 1.02, "Bader": 1.41}, "centre's_intrinsic_spin_population": 2.07, "dipole_moment_D": 0.48, "highest_filled_level_eV": -6.47, "orbital_gap_eV": 3.56, "zero_point_energy_kJ_per_mol": 5.0, "entropy_at_298_K_J_per_mol_K": 301, "strongest_harmonic_infrared_bands_[cm⁻¹,km/mol]": [[334, 1], [485, 214]], "atoms_Å": "Ti 0.000 0.000 0.000; Cl -1.942 0.325 1.056; Cl 1.816 -0.584 -1.163"}}, {"species": "Cl", "name": "chlorine atom", "formula": "Cl", "smiles": "[Cl]", "spin": "doublet", "⟨S²⟩_in_ωB97M-V": 0.752}], "run_times": ["search over shapes, conformers and spins, with the learned potential OrbMol-v2, 2 runs (3 to 4 atoms): 12 to 17 s each on 4 vCPUs (AMD EPYC).", "PBE0-D3(BJ) relaxations and vibrations, in the DFT code, 3 runs (1 to 4 atoms): 5 to 504 s each on 4 vCPUs (AMD EPYC, Intel Xeon).", "single points in four functionals, with PBE0's charges and bond orders, in the DFT code, 4 runs (1 to 4 atoms): 7 to 123 s each on 4 vCPUs (AMD EPYC, Intel Xeon).", "CCSD(T) in a triple-zeta basis, and MP2 in a quadruple-zeta one, in the DFT code (4 atoms): 104 s on 8 vCPUs (AMD EPYC).", "CCSD(T) in a triple-zeta basis, and MP2 in a quadruple-zeta one, in the DFT code, 2 runs (1 to 3 atoms): 4 to 65 s each on 4 vCPUs (AMD EPYC).", "PBE0-D3(BJ) single points of the two unrelaxed fragments, in the DFT code (3 atoms): 7 s on 4 vCPUs (AMD EPYC)."]}